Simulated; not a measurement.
{"formula": "VCuAu2", "space_group": "P4/mmm", "property": "plasma frequency and Fermi velocity", "method": {"name": "r²SCAN", "program": "The DFT code and BoltzTraP2 26.3.1", "known_error": "In our tests on 28 metals, its plasma frequencies missed the measured ones by 13% in the median and were mostly too high, most of all in the magnets Fe and FeSn, at 1.7 and 2.6 times the measured."}, "notes": ["BoltzTraP2 interpolated the bands from 168 irreducible k-points. The sums over the Fermi surface are at 300 K, without spin–orbit coupling. The plasma frequency is Drude's, unscreened. All electrons are taken to have one mean free path λ, which isn't calculated. Correlations that make electrons heavier are left out.", "These are the figures of the magnetic order that is given, and can change much with that order.", "The remaining notes are on the crystal's structure and ground state.", "r²SCAN can give a metal moments that are too large, or that the real one lacks, and can choose the wrong order."], "structure": {"cell": {"a": 2.868, "c": 7.417}, "sites": [["V", "1a", 0, 0, 0], ["Cu", "1b", 0, 0, 0.5], ["Au", "2h", 0.5, 0.5, 0.2604]], "relaxed_in": "r²SCAN", "starting_structure": "a calculated one from the Alexandria database"}, "values": {"plasma_frequency_eV": 5.02, "rms_fermi_velocity_1e5_m_per_s": 6.48, "resistivity_times_mean_free_path_1e-16_ohm_m2": 13.4, "lowest_plasma_frequency_eV": 4.32, "highest_plasma_frequency_eV": 5.33, "resistivity_times_mean_free_path_along_best_axis_1e-16_ohm_m2": 12.0, "resistivity_times_mean_free_path_along_worst_axis_1e-16_ohm_m2": 17.5}, "ground_state": {"method": "r²SCAN", "program": "dft", "energy_above_hull_meV_per_atom": 13, "magnetic_order": "antiferromagnetic"}, "notes_on_the_results": {"notes": ["The plasma frequency is 5.33 eV in the ab plane and 4.32 along c, with a root mean square of 5.02. On their own k-mesh, these sums have 0.35 states per eV and atom at the Fermi level.", "The resistivity times λ is 12.0 × 10⁻¹⁶ Ω m² in the ab plane and 17.5 along c, with a harmonic mean of 13.4."]}, "run_times": {"this_property": ["r²SCAN single point with band energies, 3 runs (8 atoms, 720 k-points, spin-polarised): from 21 s (bands at 168 k-points) to 33 s (bands at 320 k-points) on 16 vCPUs (Intel Xeon), summing to 76 s.", "BoltzTraP2, band interpolation and Boltzmann transport, 2 runs (8 atoms, 12 bands): 9 s (72 irreducible k-points) and 10 s (168 irreducible k-points) on 4 vCPUs (AMD EPYC).", "Together these used 22 vCPU-minutes."]}}